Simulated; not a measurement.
{"formula": "MoFeNi", "space_group": "C2/m", "property": "orbital make-up of the electronic states", "method": {"name": "r²SCAN, with Löwdin's projections of the states", "program": "our DFT code", "known_error": "In our tests on 61 crystals, our DFT code and VASP agreed within 0.05 eV on a centre and 1 point on a share nine times in ten, but another choice of orbitals often changes a share by 10 to 60% of itself, and typically moves a centre by 0.1 eV, or by 0.3 for an early metal's d and 0.7 for a metal's p."}, "notes": ["Our DFT code projects the states on free atoms' orbitals, made orthogonal by Löwdin's method, and our own script averages over energy, so counts and shares are approximate.", "A shell's centre is the mean energy of the middle 80% of its filled states, over all its element's atoms, and its marks are the means around their 10% and 90% points. Its count includes its share of the bonds, so a formally empty shell has one too.", "Energies are from the Fermi level, and states are counted down to −12 eV, or −17 for Mo 4d. A shell may have gaps between its marks, so its centre is a mean and needn't be a level. Weight in a distant band can pull a mark far out, and the centre too.", "Densities of states are of both spins, and are converged to about 5%, except beside narrow peaks and in dips. Those at the Fermi level are averaged over about 0.1 eV, so beside a steep edge they take in its tail.", "The rest of the states lies in shells that aren't named, such as most elements' outer s, or in no orbital, as between the atoms. Most metals' empty p shells aren't projected on, so their neighbours' counts and shares take in part of that weight.", "The remaining notes are on the crystal's structure and ground state.", "r²SCAN puts the magnetic metals Cr, Fe and Co too low in energy beside many of their compounds, so one that has been made can seem unstable, most of all where that element is among its competing phases.", "r²SCAN can give a metal moments that are too large, or that the real one lacks, and can choose the wrong order."], "structure": {"cell": {"a": 4.502, "b": 7.755, "c": 4.538, "beta": 108.82}, "sites": [["Mo", "2a", 0, 0, 0], ["Mo", "2d", 0, 0.5, 0.5], ["Fe", "4g", 0, 0.327, 0], ["Ni", "4h", 0, 0.1693, 0.5]], "relaxed_in": "r²SCAN", "starting_structure": "a calculated one from the Alexandria database"}, "values": {"filled_shells": {"Mo 4d": {"electrons_per_atom": 5.4, "centre_eV": -2.99, "lower_mark_eV": -5.1, "upper_mark_eV": -0.7}, "Fe 3d": {"electrons_per_atom": 6.7, "centre_eV": -2.81, "lower_mark_eV": -4.7, "upper_mark_eV": -0.8}, "Ni 3d": {"electrons_per_atom": 8.8, "centre_eV": -2.26, "lower_mark_eV": -4.0, "upper_mark_eV": -1.0}}, "states_at_the_fermi_level_per_eV_per_atom": 0.71, "mean_states_per_eV_per_atom_in_ranges_from_the_fermi_level": {"−1.5 to 0 eV": 1.21, "−0.3 to 0 eV": 0.78, "0 to 0.3 eV": 0.76, "0 to 1.5 eV": 0.92}, "shares_at_the_fermi_level_percent": {"Fe 3d": 37, "Mo 4d": 30, "Ni 3d": 22, "the rest": 11}, "states_at_the_fermi_level_per_eV_per_atom_of_its_element": {"Mo 4d": 0.64, "Fe 3d": 0.79, "Ni 3d": 0.47}}, "ground_state": {"method": "r²SCAN", "program": "our DFT code", "energy_above_hull_meV_per_atom": 188, "magnetic_order": "ferromagnetic"}, "notes_on_the_results": {"notes": ["Within 1.5 eV of the Fermi level the density of states, per eV and atom and averaged over about 0.1 eV, is highest (1.97) at −1.45 eV. Within 1.5 eV of the Fermi level it is lowest (0.67) at +0.50 eV."]}, "run_times": {"this_property": ["Our DFT code, r²SCAN single point with density of states (6 atoms, 800 k-points, 4,860-point k-mesh for the density of states, spin-polarised): 69 s on 16 vCPUs (AMD EPYC)."]}}